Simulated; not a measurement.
{"formula": "CaTiSiO5", "space_group": "C2/c", "property": "relaxed structure and ground state", "method": {"name": "r²SCAN+rVV10", "program": "dft", "in_general": "The crystal is relaxed with density functional theory in a plane-wave PAW code, using r²SCAN+rVV10, with spin. That is r²SCAN, a meta-GGA functional, with the nonlocal rVV10 term for dispersion forces. DFT starts from a learned potential's guess (PET-MAD or PET-OMat) where that lies near the starting structure, and from the starting structure too where the guess goes far. A few collinear magnetic orders are tried wherever a moment survives, and the relaxation keeps the starting symmetry unless such an order lowers it. All this is at 0 K, for perfectly ordered crystals, without zero-point energy, spin–orbit coupling or a Hubbard U."}, "structure": {"cell": {"a": 6.539, "b": 8.684, "c": 7.007, "beta": 113.64}, "sites": [["Ca", "4e", 0, 0.3305, 0.25], ["Ti", "4a", 0, 0, 0], ["Si", "4e", 0, 0.6813, 0.25], ["O", "4e", 0, 0.0712, 0.25], ["O", "8f", 0.1031, 0.2121, 0.6174], ["O", "8f", 0.1847, 0.4348, 0.9124]], "relaxed_in": "r²SCAN+rVV10", "starting_structure": "a calculated one from the Materials Project", "before_relaxation": {"space_group": "C2/c", "cell": {"a": 6.637, "b": 8.791, "c": 7.118, "beta": 113.81}, "sites": [["Ca", "4e", 0, 0.3293, 0.25], ["Ti", "4a", 0, 0, 0], ["Si", "4e", 0, 0.6809, 0.25], ["O", "4e", 0, 0.0692, 0.25], ["O", "8f", 0.1004, 0.2129, 0.6161], ["O", "8f", 0.1856, 0.4358, 0.9088]]}}, "values": {"volume_Å3_per_atom": 11.39, "density_g_per_cm3": 3.57, "formation_energy_eV_per_atom": -3.377, "cohesive_energy_eV_per_atom": 6.65, "band_gap_eV": 3.5, "least_direct_gap_eV": 3.59, "magnetic_order": "none"}, "measured": ["Measured at 298 K, in space group P2_1/c: a = 6.562 Å, b = 8.714 Å, c = 7.068 Å and β = 113.82° (Taylor and Brown, American Mineralogist 61, 435, 1976; COD 9000509). The relaxed volume is 1.4% smaller. The relaxed crystal is more symmetric than the measured one: its cell's shape differs by strains of up to 0.4%, and its atoms are displaced by up to 0.10 Å. The measured crystal has twice as many atoms in its primitive cell."], "notes_on_the_results": {"notes": ["Relaxed CaTiSiO₅: space group C2/c, 16 atoms in the primitive cell, 11.39 Å³ per atom, 3.57 g/cm³", "Neighbours: Ca has 9 O (7 at 2.25 to 2.60 and 2 at 3.19 Å) and 1 Si at 3.05 Å [2 more O at 3.57 Å]. Ti has 6 O (2 at 1.86, 2 at 1.98 and 2 at 2.02 Å) [TiO₆ octahedron]. Si has 4 O (2 at 1.63 and 2 at 1.64 Å) [SiO₄ tetrahedron, angles 104 to 113°]. O1 has 2 Ti at 1.86 Å (141° apart) and 1 Ca at 2.25 Å. O2 has 1 Si at 1.64 Å, 1 Ti at 2.02 Å (Si–O–Ti 127°) and 2 Ca at 2.41 and 2.60 Å. O3 has 1 Si at 1.63 Å, 1 Ti at 1.98 Å (Si–O–Ti 141°) and 2 Ca at 2.41 and 3.19 Å. The shortest Ti–Si distance is 3.28 Å, Ca–Ti 3.36 Å, Ti–Ti 3.50 Å, Si–Si 3.90 Å and Ca–Ca 3.97 Å.", "Formation energy: −3.377 eV per atom, from fcc Ca (space group Fm-3m), ω-Ti (space group P6/mmm, lower in r²SCAN+rVV10 than its usual form), Si (space group Fd-3m) and O₂ molecules.", "Magnetism: no moments survive from a start with parallel spins.", "Band gap (r²SCAN+rVV10): 3.50 eV, indirect, from a point near k = (0.37, 0.04, −0.24) to Γ. The least direct gap is 3.59 eV, at a point near k = (0, 0.23, 0). Here k is in the reciprocal axes of the conventional cell."]}, "run_times": {"this_calculation": ["The learned potential PET-MAD, first guess at the structure, which DFT may not use (16 atoms): 13 s on 4 vCPUs (AMD EPYC).", "r²SCAN+rVV10 single point (16 atoms, 48 k-points, spin-polarised): 36 s on 4 vCPUs (Intel Xeon).", "r²SCAN+rVV10 single point (16 atoms, 245 k-points): 8 s on 16 vCPUs (AMD EPYC).", "r²SCAN+rVV10 relaxation (16 atoms, 48 k-points, 5 steps): 8 s on 16 vCPUs (AMD EPYC).", "r²SCAN+rVV10 single point with band energies, 2 runs (16 atoms, 48 k-points): 4 s (bands at 39 k-points) and 7 s (bands at 109 k-points) on 16 vCPUs (AMD EPYC).", "r²SCAN+rVV10 single point with band energies (16 atoms, 48 k-points, bands at 15 k-points): 25 s on 4 vCPUs (Intel Xeon).", "Together these used 12 vCPU-minutes."]}}